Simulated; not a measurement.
{"formula": "Cs3Cr2Se4", "space_group": "C2/c", "property": "magnetic ground state among collinear orders", "method": {"name": "r²SCAN+rVV10", "program": "dft", "known_error": "On metals of V to Ni other than oxides and halides in our tests, it told rightly whether a magnet has a net moment or is an antiferromagnet in 82 of 96, made strong magnets' net moments 14% too large on average, and gave moments to 13 of 22 that have no magnetic order. Its competing phases and elements may have used any of our builds. Put on one zero, their energies agreed within 0.13 meV per atom in nine of ten, but about one magnetic run in fifty ended in another state."}, "notes": ["The moments are spins alone, and a site's is that within a sphere whose radius is about 0.4 of its atom's shortest bond.", "A label such as Se1 counts that element's sites, in the structure's order.", "The polarisation is averaged over about 0.1 eV.", "r²SCAN+rVV10 can give a metal moments that are too large, or that the real one lacks, and can choose the wrong order."], "caution": "Some of these results are doubtful; see the notes after them.", "structure": {"cell": {"a": 13.455, "b": 7.326, "c": 12.264, "beta": 91.75}, "sites": [["Cs", "4e", 0, 0.0734, 0.25], ["Cs", "8f", 0.1166, 0.3419, 0.5537], ["Cr", "8f", 0.2451, 0.2959, 0.8667], ["Se", "8f", 0.1287, 0.1437, 0.9865], ["Se", "8f", 0.2076, 0.408, 0.2821]], "relaxed_in": "r²SCAN+rVV10", "starting_structure": "a calculated one from the Alexandria database"}, "values": {"magnetic_order": "ferromagnetic", "kind_of_order_is_decided_in_this_method": false, "net_moment_μB_per_formula_unit": 7.0, "magnetisation_T": 0.27, "site_moments_μB": {"Cr": 3.21, "Se1": -0.09, "Se2": -0.1}, "spin_polarisation_at_fermi_level_percent": 100, "whole_band_gap_of_the_insulating_spin_eV": 3.18, "list_of_orders": [{"order": "parallel spins", "energy_meV_per_magnetic_atom": 0}, {"order": "spins opposed in none of the Cr–Cr pairs at 3.34 Å, none at 4.65 Å and all at 7.11 Å", "energy_meV_per_magnetic_atom": 2.8}, {"order": "spins opposed in all of the Cr–Cr pairs at 3.34 Å, none at 4.65 Å and all at 7.11 Å", "energy_meV_per_magnetic_atom": 73}, {"order": "spins opposed in all of the Cr–Cr pairs at 3.34 Å, none at 4.65 Å and none at 7.11 Å", "energy_meV_per_magnetic_atom": 76}, {"order": "spins opposed in none of the Cr–Cr pairs at 3.34 Å, all at 4.65 Å and all at 7.11 Å", "energy_meV_per_magnetic_atom": 239}]}, "ground_state": {"method": "r²SCAN+rVV10", "program": "dft", "energy_above_hull_meV_per_atom": 31}, "notes_on_the_results": {"notes": ["By their coarse meshes of k-points, the list's energies can be several meV off.", "The magnetic order is undecided, since the lowest states are too close to rank with confidence. One of them has opposed spins and no net moment, and the values are for another. The pairs that Se bridges at over 140° are Cr–Se–Cr at 4.65 Å (143°).", "This is the lowest state found from 13 collinear starts. The list's distances and energies, per Cr, are from rougher runs with fewer k-points, on the structure relaxed from parallel spins. With the full k-points, and relaxed only where that promised a gain, the best other state lies 3.1 meV per Cr higher. The list leaves out further states, from +119 up.", "It is a half-metal, with its gap in the minority spin."]}}